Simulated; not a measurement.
{"fragment": "CH3N(CH2)CH2CH(CH3)O", "formula": "C5H11NO", "face": "Ni(111)", "about": "Part of a network of reactions for the thermal atomic layer deposition of Ni on itself. The slab was cut from the crystal at rev-vdW-DF2's lattice (a = 3.497 Å), and is 6.1 Å thick, with its lowest 50% of atoms held. It's a magnet in rev-vdW-DF2, with up to 0.7 μB on an atom, and the learned potentials that proposed its structures take no spin. In rev-vdW-DF2's tests of this slab with Cl, CO and an adatom, a finer k-mesh than the energies' moved an energy of adsorption by up to 0.01 eV (0.8%), a wider cell (where the site was the same) by 0.007 eV (0.4%), and more held layers by 0.01 eV (0.6%), where the percentages are of those energies' mean size. r²SCAN+rVV10 makes the clean slab a stronger magnet than rev-vdW-DF2 does (0.81 μB an atom against 0.65), and can stand apart on it: counted from CH₄ and H₂, it puts a C atom 0.48 eV higher, against at most 0.13 on the pure metals without spin.", "method": "Plane-wave PAW DFT. rev-vdW-DF2 made the structures and vibrations, from starts that learned potentials proposed, and r²SCAN+rVV10, optB88-vdW and RPBE are single points on those structures. optB88-vdW is close kin to rev-vdW-DF2, so their agreement shows little, and RPBE has no dispersion, so it binds large fragments too weakly. A star marks what is adsorbed. Each fragment is alone in its cell on a clean face, where a film that grows is crowded and rough. Energies are electronic, with no zero-point energy unless they say so. The slab is Ni64, with its lowest 32 atoms held, in a cell of 0.85 nm² by 22.5 Å, with a dipole correction. Its k-mesh is 2×2 shifted for structures and 3×3 shifted for energies, which are extrapolated from a Gaussian smearing of 0.2 eV. Each energy had a search for lower electronic states. rev-vdW-DF2's also tested for a magnet, and the other methods have spin only where it found one. Free molecules and solids were relaxed in rev-vdW-DF2 too, in cells and meshes of their own, and each method has one cutoff for them and the slab. Atoms count as bonded within 1.22 times the sum of their covalent radii plus 0.1 Å, and hollows of different stacking aren't told apart. Wavenumbers are with the slab held still, so by the reduced mass the stretch of a bond to one of its atoms is too low, by up to about half where that atom is much the lighter.", "search": "The learned potential PET-MAD relaxed 112 starts, which were made by docking it at random sites. It then tried 96 changes to the lowest. Another learned potential relaxed 144 more starts. DFT relaxed 5 of the proposed structures.", "known_errors": ["Against 9 binding energies of H, O and small molecules on Ru, Rh and Ir, derived from measurements, the mean absolute error was 0.33 eV (29% of the mean size) in rev-vdW-DF2, 0.49 (43%) in r²SCAN+rVV10, 0.33 (29%) in optB88-vdW and 0.29 (25%) in RPBE. In rev-vdW-DF2, all of them were too strong. RPBE's error is mostly that of NH₃ and two alkanes, which it binds too weakly or not at all. In rev-vdW-DF2, 7 differences between them of over 0.2 eV (0.61 on average) were 25% off, and 100% had the right sign. So rev-vdW-DF2 missed our pass mark (0.2 eV and 25%, with differences under 50% off and 85% right in sign). Trends between faces are barely tested. No measured case had a halogen, a precursor or a large ligand, or was on Mo or a compound.", "A random 75 early fragments were searched again, about three times as hard and from another seed. In rev-vdW-DF2 that found a state over 0.1 eV lower (3% of a mean formation energy) in 6 of them, by at most 0.8 eV. The larger ones among them had had about 50 to 65 starts on PET-MAD, where later ones have 112."], "first_starts_that_became_something_else_on_PET-MAD": {"CH3N(CH)CH2CH(CH3)OH*": 12, "CH3N(CH2)CH2C(CH3)O* + H*": 3, "CH3N(CH2)CH2* + CH3CHO*": 1, "CH3N(CH3)CH2C(CH3)O*": 1, "others": 1}, "formation_energy_eV": {"reaction": "5 CH4(g) + NH3(g) + H2O(g) → CH3N(CH2)CH2CH(CH3)O* + 7 H2(g)", "rev-vdW-DF2": 3.69, "r²SCAN+rVV10": 3.82, "optB88-vdW": 3.54, "RPBE": 6.64, "range": "3.10 eV, 70% of their mean size (0.28 eV without RPBE)", "signs": "agree"}, "in_rev-vdW-DF2": {"bonded": "C to 1 Ni; N to 1 Ni; O to 3 Ni", "bonds_to_the_slab_Å": {"C1–Ni(s)": [1.97], "N4–Ni(s)": [2.02], "O18–Ni(s)": [1.95, 1.95, 2.04]}, "own_bonds_Å": {"C1–N4": 1.49, "N4–C5": 1.48, "N4–C9": 1.49, "C9–C12": 1.53, "C12–C14": 1.52, "C12–O18": 1.44}, "bader_charge_e": -0.62, "bader_charges_e": {"C1": 0.1, "N4": -0.93, "C5": 0.29, "C9": 0.29, "C12": 0.49, "C14": 0.02, "O18": -1.05}, "work_function_eV": {"clean": 5.33, "with_it": 3.68}, "d_band_centre_of_the_bonded_atoms_when_clean_eV": -1.46, "moment_of_the_cell_μB": {"clean": 41.45, "with_it": 40.96}, "largest_move_of_a_slab_atom_Å": 0.19, "wavenumbers_cm-1": "66 85 105 173 198 204 228 244 280 309 347 361 428 473 503 525 557 569 799 829 885 893 946 1008 1034 1047 1078 1099 1113 1163 1223 1257 1282 1298 1346 1358 1381 1390 1407 1420 1428 1433 1441 2871 2884 2910 2927 2930 2934 2965 3000 3004 3015 3020", "poses_and_their_eV_above_it_on_the_structures_mesh": [["C to 1 Ni; N to 1 Ni; O to 3 Ni", 0.0], ["C to 2 Ni; N to 1 Ni; O to 3 Ni", 0.02], ["C to 2 Ni; N to 1 Ni; O to 3 Ni", 0.11], ["C to 3 Ni; N to 1 Ni; O to 2 Ni", 0.28]], "structure_Å": "C1 0.00 0.00 2.01; H2 1.00 -0.23 2.40; H3 -0.43 0.86 2.54; N4 -0.88 -1.19 2.14; C5 -2.14 -0.86 2.85; H6 -2.59 0.04 2.39; H7 -1.93 -0.65 3.92; H8 -2.86 -1.68 2.76; C9 -0.20 -2.32 2.81; H10 -0.06 -2.07 3.88; H11 0.80 -2.42 2.35; C12 -0.88 -3.69 2.71; H13 -1.91 -3.64 3.12; C14 -0.07 -4.73 3.46; H15 0.00 -4.49 4.53; H16 -0.55 -5.72 3.35; H17 0.95 -4.79 3.04; O18 -1.00 -4.09 1.34; Ni(s) 0.20 0.71 0.19; Ni(s) -1.06 -1.35 0.13; Ni(s) -1.03 -5.70 0.09; Ni(s) -2.33 -3.49 0.04; Ni(s) 0.28 -3.52 -0.01"}, "run_times": ["a search for a fragment's poses with the learned potential PET-MAD (82 atoms): 726 s on 16 vCPUs (AMD EPYC).", "relaxations with a learned potential, and not DFT (82 atoms): 22 s on one shared H100.", "rev-vdW-DF2 relaxation of a slab, 6 runs (64 to 82 atoms): 78 to 483 s each on 16 vCPUs (AMD EPYC, Intel Xeon).", "rev-vdW-DF2 single point on a slab, with a search for lower electronic states, 4 runs (64 to 82 atoms): 145 to 304 s each on 16 vCPUs (AMD EPYC, Intel Xeon).", "r²SCAN+rVV10 single point on a slab, with a search for lower electronic states, 2 runs (64 to 82 atoms): 550 to 594 s each on 16 vCPUs (Intel Xeon).", "optB88-vdW single point on a slab, with a search for lower electronic states, 2 runs (64 to 82 atoms): 158 to 305 s each on 16 vCPUs (AMD EPYC).", "RPBE single point on a slab, with a search for lower electronic states, 2 runs (64 to 82 atoms): 234 to 316 s each on 16 vCPUs (Intel Xeon).", "rev-vdW-DF2 force constants of an adsorbate by finite differences in the DFT code, 3 runs (82 atoms): 552 to 814 s each on 16 vCPUs (AMD EPYC)."]}